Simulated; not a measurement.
{"series": "XPS lines: F, at the dangling bond that H114 leaves in a stack of HfO₂/SiO₂ on Si(001), and in stacks of the same bonding, by the channel's share of Ge", "what_changes": "the channel's share of Ge. The atom with the hole differs too, as each member says", "about": "These values are gathered from the members' own records, and the series may have further members that aren't given here. A pair of members is compared in the methods that have both. The methods disagree on it if two put it in opposite orders, each by more than any stated margin, and it's otherwise too close to tell if one is within that margin. Signs are counted likewise. A percentage is null where the mean size is within the margin. Agreement between methods doesn't show that they're right.", "quantities": [{"quantity": "the added atom's F 1s binding energy from the valence edge of the first layer, in eV, with the defect in charge 0", "methods_and_checks": [{"for": ["0%: a dangling bond on Si, backed by two Si and one O, with F (built at H114), 0.1 Å into the amorphous SiO₂ from interface 4: F290, added, with bonds to one Si"], "about": "XPS binding energies by ΔSCF in VASP 6.6.1, with plane waves to 420 eV and PAW potentials, in the screened hybrid HSE06, the meta-GGA r²SCAN and the GGA PBEsol, each self-consistent. A binding energy is the total energy with one core electron taken from one atom, less the ground state's, with the atoms held. The valence electrons relax about the hole. The hole is spherical and has no spin, and the other core electrons are frozen, so there are no multiplets, spin–orbit splittings, satellites or widths. The structures were relaxed beforehand in our DFT code's HSE06. The runs have the one k-point (¼, ¼, ¼). The electron leaves the cell, and the hole's periodic images are removed by this study's own solution of Komsa and Pasquarello's model, with the layers' calculated optical permittivities. That leaves a lone hole at its nearest interface, with the thick layer on each side going on for ever, and with any layer of under 8.5 Å between them as it is. No layer has free carriers. The defect has the lowest form that a search found near its site, from starts that were built by rule or proposed by learned potentials. It's named as it was built, and its bonds show what it became. Only a few of the added and near atoms have a hole. Most near ones were picked for a bond to an added atom or for the largest change of their potential in our DFT code, so they aren't typical. Each charge has the spin that a search for lower electronic states found in our DFT code, and keeps it with the hole. Of the charges that stayed at the defect, those given are up to three that HSE06 has lowest as the Fermi level crosses the gap of Si, with the one at its top, and the neutral one of a bare O vacancy. None under −4 was tried, and those over +4 only for some impurities and added protons. The defect's own images are removed by that model too, with static permittivities, and its cell is lined up with the clean stack at the far atoms. Each binding energy is calculated as a difference from the same line in a gas, and put on an absolute scale by the measured F 1s at 694.23 eV in HF (as given in Huang, J. Chem. Theory Comput., 20, 7990, 2024). A shift uses no measured value. The valence edge of Si is its bulk's, at the layer's middle in the clean stack, in each functional's own bands, and a crystal's includes spin–orbit coupling. Its distance from this cell's last filled level is our DFT code's, with r²SCAN's for PBEsol. A measurement from the Fermi level is higher by that level's height over the edge. Against measurements, this study's HSE06 values (r²SCAN's at metals) were off on average by 0.32 eV (28.4%) in 55 shifts of atoms at interfaces or defects (with the right sign in 50 of the 51 of 0.3 eV or more), 0.33 eV (12.1%) in 16 shifts between layers (with the right sign in 16 of the 16 of 0.3 eV or more) and 0.42 eV (42% of a typical shift of 1 eV) in 38 lines counted from another element's or from a metal's Fermi level. Our marks are 25% with nine right signs in ten for each of the first two groups, and 0.5 eV for the third. By those, the first misses. Without GeO₂'s values, whose miss led us to change Ge's PAW file, the first group was 0.29 eV (26.6%) off, and the first misses. 49 more measured values have no calculated one. A measured peak's assignment to a bonding is itself often inferred, and some were measured on another shell, as Ga's and Ge's 3d. As a test of the frozen core, HSE06's shifts between gas molecules were set against all-electron ΔSCF in PySCF: F 1s was, on average over 9 shifts, 0.05 eV (3%) off, mostly too large. Each value is one atom's, in one small model, and atoms of one bonding differ by a few tenths of an eV in a glass. The core is frozen but for the hole."}, {"for": ["50%: a dangling bond on Si, backed by one Ge, one O and one Si, with F (built at H114), 0.2 Å into the amorphous SiO₂ from interface 4: F290, added, with bonds to one Si"], "about": "XPS binding energies by ΔSCF in VASP 6.6.1, with plane waves to 420 eV and PAW potentials, in the screened hybrid HSE06, the meta-GGA r²SCAN and the GGA PBEsol, each self-consistent. A binding energy is the total energy with one core electron taken from one atom, less the ground state's, with the atoms held. The valence electrons relax about the hole. The hole is spherical and has no spin, and the other core electrons are frozen, so there are no multiplets, spin–orbit splittings, satellites or widths. The structures were relaxed beforehand in our DFT code's HSE06. The runs have the one k-point (¼, ¼, ¼). The electron leaves the cell, and the hole's periodic images are removed by this study's own solution of Komsa and Pasquarello's model, with the layers' calculated optical permittivities. That leaves a lone hole at its nearest interface, with the thick layer on each side going on for ever, and with any layer of under 8.5 Å between them as it is. No layer has free carriers. The defect has the lowest form that a search found near its site, from starts that were built by rule or proposed by learned potentials. It's named as it was built, and its bonds show what it became. Only a few of the added and near atoms have a hole. Most near ones were picked for a bond to an added atom or for the largest change of their potential in our DFT code, so they aren't typical. Each charge has the spin that a search for lower electronic states found in our DFT code, and keeps it with the hole. Of the charges that stayed at the defect, those given are up to three that HSE06 has lowest as the Fermi level crosses the gap of Si₀.₅Ge₀.₅, with the one at its top, and the neutral one of a bare O vacancy. None under −4 was tried, and those over +4 only for some impurities and added protons. The defect's own images are removed by that model too, with static permittivities, and its cell is lined up with the clean stack at the far atoms. Each binding energy is calculated as a difference from the same line in a gas, and put on an absolute scale by the measured F 1s at 694.23 eV in HF (as given in Huang, J. Chem. Theory Comput., 20, 7990, 2024). A shift uses no measured value. The valence edge of Si₀.₅Ge₀.₅ is its bulk's, at the layer's middle in the clean stack, in each functional's own bands, and a crystal's includes spin–orbit coupling. Its distance from this cell's last filled level is our DFT code's, with r²SCAN's for PBEsol. A measurement from the Fermi level is higher by that level's height over the edge. Against measurements, this study's HSE06 values (r²SCAN's at metals) were off on average by 0.32 eV (28.4%) in 55 shifts of atoms at interfaces or defects (with the right sign in 50 of the 51 of 0.3 eV or more), 0.33 eV (12.1%) in 16 shifts between layers (with the right sign in 16 of the 16 of 0.3 eV or more) and 0.42 eV (42% of a typical shift of 1 eV) in 38 lines counted from another element's or from a metal's Fermi level. Our marks are 25% with nine right signs in ten for each of the first two groups, and 0.5 eV for the third. By those, the first misses. Without GeO₂'s values, whose miss led us to change Ge's PAW file, the first group was 0.29 eV (26.6%) off, and the first misses. 49 more measured values have no calculated one. A measured peak's assignment to a bonding is itself often inferred, and some were measured on another shell, as Ga's and Ge's 3d. As a test of the frozen core, HSE06's shifts between gas molecules were set against all-electron ΔSCF in PySCF: F 1s was, on average over 9 shifts, 0.05 eV (3%) off, mostly too large. Each value is one atom's, in one small model, and atoms of one bonding differ by a few tenths of an eV in a glass. The core is frozen but for the hole."}], "members": [{"member": "0%: a dangling bond on Si, backed by two Si and one O, with F (built at H114), 0.1 Å into the amorphous SiO₂ from interface 4: F290, added, with bonds to one Si", "HSE06": 685.35, "r²SCAN": 685.7, "PBEsol": 685.77}, {"member": "50%: a dangling bond on Si, backed by one Ge, one O and one Si, with F (built at H114), 0.2 Å into the amorphous SiO₂ from interface 4: F290, added, with bonds to one Si", "HSE06": 685.85, "r²SCAN": 686.16, "PBEsol": 686.19}], "agreement": {"margin": 0.1, "all methods": {"on_each_member's_sign": {"agree": 2, "disagree": 0}, "on_each_pair's_order": {"agree": 1, "disagree": 0}}, "r²SCAN against HSE06": {"on_each_member's_sign": {"agree": 2, "disagree": 0}, "on_each_pair's_order": {"agree": 1, "disagree": 0}, "mean_difference": 0.33, "mean_absolute_difference_as_percent_of_the_mean_size": 0.0, "mean_absolute_difference_in_changes_between_members_as_percent_of_their_mean_size": 8.0}, "PBEsol against HSE06": {"on_each_member's_sign": {"agree": 2, "disagree": 0}, "on_each_pair's_order": {"agree": 1, "disagree": 0}, "mean_difference": 0.38, "mean_absolute_difference_as_percent_of_the_mean_size": 0.1, "mean_absolute_difference_in_changes_between_members_as_percent_of_their_mean_size": 16.0}}}, {"quantity": "the change that the defect makes in an atom's O 1s binding energy, in eV, with the defect in charge 0", "methods_and_checks": [{"for": ["0%: a dangling bond on Si, backed by two Si and one O, with F (built at H114), 0.1 Å into the amorphous SiO₂ from interface 4: O110, 2.0 Å from the defect's centre, with bonds to two Si"], "about": "XPS binding energies by ΔSCF in VASP 6.6.1, with plane waves to 420 eV and PAW potentials, in the screened hybrid HSE06, the meta-GGA r²SCAN and the GGA PBEsol, each self-consistent. A binding energy is the total energy with one core electron taken from one atom, less the ground state's, with the atoms held. The valence electrons relax about the hole. The hole is spherical and has no spin, and the other core electrons are frozen, so there are no multiplets, spin–orbit splittings, satellites or widths. The structures were relaxed beforehand in our DFT code's HSE06. The runs have the one k-point (¼, ¼, ¼). The electron leaves the cell, and the hole's periodic images are removed by this study's own solution of Komsa and Pasquarello's model, with the layers' calculated optical permittivities. That leaves a lone hole at its nearest interface, with the thick layer on each side going on for ever, and with any layer of under 8.5 Å between them as it is. No layer has free carriers. The defect has the lowest form that a search found near its site, from starts that were built by rule or proposed by learned potentials. It's named as it was built, and its bonds show what it became. Only a few of the added and near atoms have a hole. Most near ones were picked for a bond to an added atom or for the largest change of their potential in our DFT code, so they aren't typical. Each charge has the spin that a search for lower electronic states found in our DFT code, and keeps it with the hole. Of the charges that stayed at the defect, those given are up to three that HSE06 has lowest as the Fermi level crosses the gap of Si, with the one at its top, and the neutral one of a bare O vacancy. None under −4 was tried, and those over +4 only for some impurities and added protons. The defect's own images are removed by that model too, with static permittivities, and its cell is lined up with the clean stack at the far atoms. Each binding energy is calculated as a difference from the same line in a gas, and put on an absolute scale by the measured O 1s at 539.9 eV in H₂O (as given in Huang, J. Chem. Theory Comput., 20, 7990, 2024). A shift uses no measured value. The valence edge of Si is its bulk's, at the layer's middle in the clean stack, in each functional's own bands, and a crystal's includes spin–orbit coupling. Its distance from this cell's last filled level is our DFT code's, with r²SCAN's for PBEsol. A measurement from the Fermi level is higher by that level's height over the edge. Against measurements, this study's HSE06 values (r²SCAN's at metals) were off on average by 0.32 eV (28.4%) in 55 shifts of atoms at interfaces or defects (with the right sign in 50 of the 51 of 0.3 eV or more), 0.33 eV (12.1%) in 16 shifts between layers (with the right sign in 16 of the 16 of 0.3 eV or more) and 0.42 eV (42% of a typical shift of 1 eV) in 38 lines counted from another element's or from a metal's Fermi level. Our marks are 25% with nine right signs in ten for each of the first two groups, and 0.5 eV for the third. By those, the first misses. Without GeO₂'s values, whose miss led us to change Ge's PAW file, the first group was 0.29 eV (26.6%) off, and the first misses. 49 more measured values have no calculated one. A measured peak's assignment to a bonding is itself often inferred, and some were measured on another shell, as Ga's and Ge's 3d. Of the shifts in the first two groups, O's 12 were 0.50 eV (32.1%) off. As a test of the frozen core, HSE06's shifts between gas molecules were set against all-electron ΔSCF in PySCF: O 1s was, on average over 15 shifts, 0.02 eV (1%) off. Each value is one atom's, in one small model, and atoms of one bonding differ by a few tenths of an eV in a glass. The core is frozen but for the hole."}, {"for": ["50%: a dangling bond on Si, backed by one Ge, one O and one Si, with F (built at H114), 0.2 Å into the amorphous SiO₂ from interface 4: O110, 2.0 Å from the defect's centre, with bonds to two Si"], "about": "XPS binding energies by ΔSCF in VASP 6.6.1, with plane waves to 420 eV and PAW potentials, in the screened hybrid HSE06, the meta-GGA r²SCAN and the GGA PBEsol, each self-consistent. A binding energy is the total energy with one core electron taken from one atom, less the ground state's, with the atoms held. The valence electrons relax about the hole. The hole is spherical and has no spin, and the other core electrons are frozen, so there are no multiplets, spin–orbit splittings, satellites or widths. The structures were relaxed beforehand in our DFT code's HSE06. The runs have the one k-point (¼, ¼, ¼). The electron leaves the cell, and the hole's periodic images are removed by this study's own solution of Komsa and Pasquarello's model, with the layers' calculated optical permittivities. That leaves a lone hole at its nearest interface, with the thick layer on each side going on for ever, and with any layer of under 8.5 Å between them as it is. No layer has free carriers. The defect has the lowest form that a search found near its site, from starts that were built by rule or proposed by learned potentials. It's named as it was built, and its bonds show what it became. Only a few of the added and near atoms have a hole. Most near ones were picked for a bond to an added atom or for the largest change of their potential in our DFT code, so they aren't typical. Each charge has the spin that a search for lower electronic states found in our DFT code, and keeps it with the hole. Of the charges that stayed at the defect, those given are up to three that HSE06 has lowest as the Fermi level crosses the gap of Si₀.₅Ge₀.₅, with the one at its top, and the neutral one of a bare O vacancy. None under −4 was tried, and those over +4 only for some impurities and added protons. The defect's own images are removed by that model too, with static permittivities, and its cell is lined up with the clean stack at the far atoms. Each binding energy is calculated as a difference from the same line in a gas, and put on an absolute scale by the measured O 1s at 539.9 eV in H₂O (as given in Huang, J. Chem. Theory Comput., 20, 7990, 2024). A shift uses no measured value. The valence edge of Si₀.₅Ge₀.₅ is its bulk's, at the layer's middle in the clean stack, in each functional's own bands, and a crystal's includes spin–orbit coupling. Its distance from this cell's last filled level is our DFT code's, with r²SCAN's for PBEsol. A measurement from the Fermi level is higher by that level's height over the edge. Against measurements, this study's HSE06 values (r²SCAN's at metals) were off on average by 0.32 eV (28.4%) in 55 shifts of atoms at interfaces or defects (with the right sign in 50 of the 51 of 0.3 eV or more), 0.33 eV (12.1%) in 16 shifts between layers (with the right sign in 16 of the 16 of 0.3 eV or more) and 0.42 eV (42% of a typical shift of 1 eV) in 38 lines counted from another element's or from a metal's Fermi level. Our marks are 25% with nine right signs in ten for each of the first two groups, and 0.5 eV for the third. By those, the first misses. Without GeO₂'s values, whose miss led us to change Ge's PAW file, the first group was 0.29 eV (26.6%) off, and the first misses. 49 more measured values have no calculated one. A measured peak's assignment to a bonding is itself often inferred, and some were measured on another shell, as Ga's and Ge's 3d. Of the shifts in the first two groups, O's 12 were 0.50 eV (32.1%) off. As a test of the frozen core, HSE06's shifts between gas molecules were set against all-electron ΔSCF in PySCF: O 1s was, on average over 15 shifts, 0.02 eV (1%) off. Each value is one atom's, in one small model, and atoms of one bonding differ by a few tenths of an eV in a glass. The core is frozen but for the hole."}], "members": [{"member": "0%: a dangling bond on Si, backed by two Si and one O, with F (built at H114), 0.1 Å into the amorphous SiO₂ from interface 4: O110, 2.0 Å from the defect's centre, with bonds to two Si", "HSE06": 0.16, "r²SCAN": 0.16, "PBEsol": 0.14}, {"member": "50%: a dangling bond on Si, backed by one Ge, one O and one Si, with F (built at H114), 0.2 Å into the amorphous SiO₂ from interface 4: O110, 2.0 Å from the defect's centre, with bonds to two Si", "HSE06": 0.15, "r²SCAN": 0.15, "PBEsol": 0.13}], "agreement": {"margin": 0.1, "all methods": {"on_each_member's_sign": {"agree": 2, "disagree": 0}, "on_each_pair's_order": {"agree": 0, "disagree": 0, "too_close_to_tell": 1}}, "r²SCAN against HSE06": {"on_each_member's_sign": {"agree": 2, "disagree": 0}, "on_each_pair's_order": {"agree": 0, "disagree": 0, "too_close_to_tell": 1}, "mean_difference": 0.0, "mean_absolute_difference_as_percent_of_the_mean_size": 0.0, "mean_absolute_difference_in_changes_between_members_as_percent_of_their_mean_size": null}, "PBEsol against HSE06": {"on_each_member's_sign": {"agree": 2, "disagree": 0}, "on_each_pair's_order": {"agree": 0, "disagree": 0, "too_close_to_tell": 1}, "mean_difference": -0.02, "mean_absolute_difference_as_percent_of_the_mean_size": 12.9, "mean_absolute_difference_in_changes_between_members_as_percent_of_their_mean_size": null}}}, {"quantity": "the change that the defect makes in an atom's Si 2p binding energy, in eV, with the defect in charge 0", "methods_and_checks": [{"for": ["0%: a dangling bond on Si, backed by two Si and one O, with F (built at H114), 0.1 Å into the amorphous SiO₂ from interface 4: Si4, bonded to the added F, with bonds to two Si, one F and one O"], "about": "XPS binding energies by ΔSCF in VASP 6.6.1, with plane waves to 420 eV and PAW potentials, in the screened hybrid HSE06, the meta-GGA r²SCAN and the GGA PBEsol, each self-consistent. A binding energy is the total energy with one core electron taken from one atom, less the ground state's, with the atoms held. The valence electrons relax about the hole. The hole is spherical and has no spin, and the other core electrons are frozen, so there are no multiplets, spin–orbit splittings, satellites or widths. The structures were relaxed beforehand in our DFT code's HSE06. The runs have the one k-point (¼, ¼, ¼). The electron leaves the cell, and the hole's periodic images are removed by this study's own solution of Komsa and Pasquarello's model, with the layers' calculated optical permittivities. That leaves a lone hole at its nearest interface, with the thick layer on each side going on for ever, and with any layer of under 8.5 Å between them as it is. No layer has free carriers. The defect has the lowest form that a search found near its site, from starts that were built by rule or proposed by learned potentials. It's named as it was built, and its bonds show what it became. Only a few of the added and near atoms have a hole. Most near ones were picked for a bond to an added atom or for the largest change of their potential in our DFT code, so they aren't typical. Each charge has the spin that a search for lower electronic states found in our DFT code, and keeps it with the hole. Of the charges that stayed at the defect, those given are up to three that HSE06 has lowest as the Fermi level crosses the gap of Si, with the one at its top, and the neutral one of a bare O vacancy. None under −4 was tried, and those over +4 only for some impurities and added protons. The defect's own images are removed by that model too, with static permittivities, and its cell is lined up with the clean stack at the far atoms. Each binding energy is calculated as a difference from the same line in a gas, and put on an absolute scale by the measured Si 2p at 107.3 eV in SiH₄ (as given in Ozaki, arXiv:1607.05544, 2016). A shift uses no measured value. The valence edge of Si is its bulk's, at the layer's middle in the clean stack, in each functional's own bands, and a crystal's includes spin–orbit coupling. Its distance from this cell's last filled level is our DFT code's, with r²SCAN's for PBEsol. A measurement from the Fermi level is higher by that level's height over the edge. Against measurements, this study's HSE06 values (r²SCAN's at metals) were off on average by 0.32 eV (28.4%) in 55 shifts of atoms at interfaces or defects (with the right sign in 50 of the 51 of 0.3 eV or more), 0.33 eV (12.1%) in 16 shifts between layers (with the right sign in 16 of the 16 of 0.3 eV or more) and 0.42 eV (42% of a typical shift of 1 eV) in 38 lines counted from another element's or from a metal's Fermi level. Our marks are 25% with nine right signs in ten for each of the first two groups, and 0.5 eV for the third. By those, the first misses. Without GeO₂'s values, whose miss led us to change Ge's PAW file, the first group was 0.29 eV (26.6%) off, and the first misses. 49 more measured values have no calculated one. A measured peak's assignment to a bonding is itself often inferred, and some were measured on another shell, as Ga's and Ge's 3d. Of the shifts in the first two groups, Si's 36 were 0.20 eV (10.8%) off. As a test of the frozen core, HSE06's shifts between gas molecules were set against all-electron ΔSCF in PySCF: Si 2p was, on average over 5 shifts, 0.26 eV (12%) too large. Each value is one atom's, in one small model, and atoms of one bonding differ by a few tenths of an eV in a glass. The core is frozen but for the hole."}, {"for": ["50%: a dangling bond on Si, backed by one Ge, one O and one Si, with F (built at H114), 0.2 Å into the amorphous SiO₂ from interface 4: Si4, bonded to the added F, with bonds to one F, one Ge, one O and one Si"], "about": "XPS binding energies by ΔSCF in VASP 6.6.1, with plane waves to 420 eV and PAW potentials, in the screened hybrid HSE06, the meta-GGA r²SCAN and the GGA PBEsol, each self-consistent. A binding energy is the total energy with one core electron taken from one atom, less the ground state's, with the atoms held. The valence electrons relax about the hole. The hole is spherical and has no spin, and the other core electrons are frozen, so there are no multiplets, spin–orbit splittings, satellites or widths. The structures were relaxed beforehand in our DFT code's HSE06. The runs have the one k-point (¼, ¼, ¼). The electron leaves the cell, and the hole's periodic images are removed by this study's own solution of Komsa and Pasquarello's model, with the layers' calculated optical permittivities. That leaves a lone hole at its nearest interface, with the thick layer on each side going on for ever, and with any layer of under 8.5 Å between them as it is. No layer has free carriers. The defect has the lowest form that a search found near its site, from starts that were built by rule or proposed by learned potentials. It's named as it was built, and its bonds show what it became. Only a few of the added and near atoms have a hole. Most near ones were picked for a bond to an added atom or for the largest change of their potential in our DFT code, so they aren't typical. Each charge has the spin that a search for lower electronic states found in our DFT code, and keeps it with the hole. Of the charges that stayed at the defect, those given are up to three that HSE06 has lowest as the Fermi level crosses the gap of Si₀.₅Ge₀.₅, with the one at its top, and the neutral one of a bare O vacancy. None under −4 was tried, and those over +4 only for some impurities and added protons. The defect's own images are removed by that model too, with static permittivities, and its cell is lined up with the clean stack at the far atoms. Each binding energy is calculated as a difference from the same line in a gas, and put on an absolute scale by the measured Si 2p at 107.3 eV in SiH₄ (as given in Ozaki, arXiv:1607.05544, 2016). A shift uses no measured value. The valence edge of Si₀.₅Ge₀.₅ is its bulk's, at the layer's middle in the clean stack, in each functional's own bands, and a crystal's includes spin–orbit coupling. Its distance from this cell's last filled level is our DFT code's, with r²SCAN's for PBEsol. A measurement from the Fermi level is higher by that level's height over the edge. Against measurements, this study's HSE06 values (r²SCAN's at metals) were off on average by 0.32 eV (28.4%) in 55 shifts of atoms at interfaces or defects (with the right sign in 50 of the 51 of 0.3 eV or more), 0.33 eV (12.1%) in 16 shifts between layers (with the right sign in 16 of the 16 of 0.3 eV or more) and 0.42 eV (42% of a typical shift of 1 eV) in 38 lines counted from another element's or from a metal's Fermi level. Our marks are 25% with nine right signs in ten for each of the first two groups, and 0.5 eV for the third. By those, the first misses. Without GeO₂'s values, whose miss led us to change Ge's PAW file, the first group was 0.29 eV (26.6%) off, and the first misses. 49 more measured values have no calculated one. A measured peak's assignment to a bonding is itself often inferred, and some were measured on another shell, as Ga's and Ge's 3d. Of the shifts in the first two groups, Si's 36 were 0.20 eV (10.8%) off. As a test of the frozen core, HSE06's shifts between gas molecules were set against all-electron ΔSCF in PySCF: Si 2p was, on average over 5 shifts, 0.26 eV (12%) too large. Each value is one atom's, in one small model, and atoms of one bonding differ by a few tenths of an eV in a glass. The core is frozen but for the hole."}], "members": [{"member": "0%: a dangling bond on Si, backed by two Si and one O, with F (built at H114), 0.1 Å into the amorphous SiO₂ from interface 4: Si4, bonded to the added F, with bonds to two Si, one F and one O", "HSE06": 0.86, "r²SCAN": 0.84, "PBEsol": 0.77}, {"member": "50%: a dangling bond on Si, backed by one Ge, one O and one Si, with F (built at H114), 0.2 Å into the amorphous SiO₂ from interface 4: Si4, bonded to the added F, with bonds to one F, one Ge, one O and one Si", "HSE06": 0.84, "r²SCAN": 0.83, "PBEsol": 0.76}], "agreement": {"margin": 0.1, "all methods": {"on_each_member's_sign": {"agree": 2, "disagree": 0}, "on_each_pair's_order": {"agree": 0, "disagree": 0, "too_close_to_tell": 1}}, "r²SCAN against HSE06": {"on_each_member's_sign": {"agree": 2, "disagree": 0}, "on_each_pair's_order": {"agree": 0, "disagree": 0, "too_close_to_tell": 1}, "mean_difference": -0.015, "mean_absolute_difference_as_percent_of_the_mean_size": 1.8, "mean_absolute_difference_in_changes_between_members_as_percent_of_their_mean_size": null}, "PBEsol against HSE06": {"on_each_member's_sign": {"agree": 2, "disagree": 0}, "on_each_pair's_order": {"agree": 0, "disagree": 0, "too_close_to_tell": 1}, "mean_difference": -0.085, "mean_absolute_difference_as_percent_of_the_mean_size": 10.0, "mean_absolute_difference_in_changes_between_members_as_percent_of_their_mean_size": null}}}]}